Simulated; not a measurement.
{"formula": "Ba2MgAg4In3", "space_group": "P-4m2", "property": "electric field gradients and quadrupole couplings", "method": {"name": "r²SCAN", "program": "dft", "known_error": "In our tests on 74 crystals, 83 quadrupole couplings of various elements lay typically 10% from the measured ones, and within 25% four times in five, though small ones can be far off."}, "notes": ["Spin–orbit coupling is left out, which can move the gradients at and beside In. In our tests it moved some heavy elements' by next to nothing, and Bi's in Bi₂Se₃ by over half."], "caution": "Some of these results are doubtful; see the notes after them.", "structure": {"cell": {"a": 4.891, "c": 11.252}, "sites": [["Ba", "2g", 0, 0.5, 0.2573], ["Mg", "1a", 0, 0, 0], ["Ag", "1c", 0.5, 0.5, 0.5], ["Ag", "1d", 0, 0, 0.5], ["Ag", "2g", 0, 0.5, 0.8726], ["In", "1b", 0.5, 0.5, 0], ["In", "2g", 0, 0.5, 0.6226]], "relaxed_in": "r²SCAN", "starting_structure": "a calculated one from the Alexandria database"}, "values": {"sites": null}, "ground_state": {"method": "r²SCAN", "program": "dft", "energy_above_hull_meV_per_atom": 68, "magnetic_order": "none"}, "notes_on_the_results": {"notes": ["The gradients are for atoms at rest. Vzz is the tensor's principal value of largest size, in 10²¹ V/m², and η its asymmetry. C_Q is the size of eQVzz/h, for ¹¹⁵In, which has spin 9/2 and Q = +772 mb (Stone, IAEA, INDC(NDS)-0833, 2021). A site's number counts its element's sites in the structure's order. None is given as a value, since a gradient at In didn't settle.", "The gradient at In1 didn't settle, since its Vzz of about +0.48 changes by 0.32 on a coarser mesh of k-points.", "The gradient at In2 didn't settle, since its Vzz of about −0.74 changes by 0.20 on a coarser mesh of k-points.", "Vzz at other sites: Ba −2.04, Mg +1.19, Ag1 +4.04, Ag2 +2.80, Ag3 +6.46.", "At another element's site that isn't called unsure, a coarser mesh of k-points may change the gradient by up to a quarter, or by 0.04 × 10²¹ V/m² where it is small."]}, "run_times": {"this_property": ["r²SCAN single point with electric field gradients (10 atoms, 1,440 k-points): 26 s on 16 vCPUs (AMD EPYC).", "r²SCAN single point with electric field gradients (10 atoms, 648 k-points): 52 s on 4 vCPUs (AMD EPYC).", "Together these used 10 vCPU-minutes."]}}